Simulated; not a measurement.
{"formula": "V2Ni6Pt", "space_group": "C2/m", "property": "electric field gradients and quadrupole couplings", "method": {"name": "r²SCAN", "program": "our DFT code", "known_error": "These runs use's own PAW data, which differ from the ground state's."}, "notes": ["The gradients are for atoms at rest. Vzz is the tensor's principal value of largest size. A coupling is the size of eQVzz/h, for the isotope's tabulated quadrupole moment Q (Stone, IAEA, INDC(NDS)-0833, 2021). A site's number counts its element's sites in the structure's order.", "Spin–orbit coupling is left out, which can move the gradients at and beside Pt. In our tests it moved some heavy elements' by next to nothing, and Bi's in Bi₂Se₃ by over half.", "We haven't compared a gradient at Pt with measurement, so the known error doesn't cover it."], "caution": "Some of these results are doubtful; see the notes after them.", "values": {"sites": {"V": {"Vzz_1e21_V_per_m2": 0.85, "asymmetry": 0.84, "isotope": "51V", "quadrupole_coupling_size_MHz": 1.07, "highest_NQR_line_MHz": 0.213}, "Ni1": {"Vzz_1e21_V_per_m2": 1.59, "asymmetry": 0.71, "isotope": "61Ni", "quadrupole_coupling_size_MHz": 6.23, "highest_NQR_line_MHz": 3.36}, "Ni2": {"Vzz_1e21_V_per_m2": -0.52, "asymmetry": 0.02, "isotope": "61Ni", "quadrupole_coupling_size_MHz": 2.05, "highest_NQR_line_MHz": 1.03}, "Ni3": {"Vzz_1e21_V_per_m2": -2.12, "asymmetry": 0.68, "isotope": "61Ni", "quadrupole_coupling_size_MHz": 8.29, "highest_NQR_line_MHz": 4.46}, "Pt": {"Vzz_1e21_V_per_m2": -20.1, "asymmetry": 0.42, "Vzz_axis": "at 42° to its shortest bond (to Ni)"}}}, "structure": {"cell": {"a": 8.092, "b": 3.534, "c": 7.611, "beta": 109.26}, "sites": [["V", "4i", 0.3218, 0, 0.7622], ["Ni", "4i", 0.0028, 0, 0.3382], ["Ni", "4i", 0.3331, 0, 0.1189], ["Ni", "4i", 0.3342, 0, 0.4474], ["Pt", "2a", 0, 0, 0]], "relaxed_in": "r²SCAN", "starting_structure": "a calculated one from the Alexandria database"}, "ground_state": {"method": "r²SCAN", "program": "our DFT code", "energy_above_hull_meV_per_atom": 33, "magnetic_order": "none"}, "notes_on_the_results": {"notes": ["By Löwdin's projections in our DFT code, Pt's d orbitals hold 8.98 electrons, and dxy + dx²−y² − (dxz + dyz)/2 − dz² is −0.07, with z along the axis of Vzz. These counts move charge from anions to cations, so they compare only between sites with like neighbours, and to about 0.03 electron. A positive imbalance makes Vzz more positive, but uneven p orbitals, which aren't counted, often outweigh it.", "The gradient at Pt is what is left of large parts that cancel.", "The gradient at Ni1, Ni2 and Ni3 is less sure than the known error says. In our repeats of gradients over 0.3 × 10²¹ V/m² that passed our other checks, our DFT code's and VASP's sizes differed by over a quarter at 17 of 48 sites of Ni, against 4% of the sites of most other elements.", "At V, Ni1, Ni2 and Ni3, a coarser mesh of k-points may change the gradient by up to a quarter, or by 0.04 × 10²¹ V/m² where it is small.", "Where the asymmetry is near 1, Vzz's sign and axis say little."]}, "run_times": {"this_property": ["Our DFT code, r²SCAN single point with electric field gradients (9 atoms, 3,920 k-points): 47 s on 16 vCPUs (Intel Xeon).", "Our DFT code, r²SCAN single point with electric field gradients on a coarser k-mesh as a check (9 atoms, 1,944 k-points): 4.2 min on 4 vCPUs (Intel Xeon).", "Our DFT code, r²SCAN single point (9 atoms, 864 k-points): 21 s on 16 vCPUs (AMD EPYC).", "Together these used 35 vCPU-minutes."]}}